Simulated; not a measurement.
{"formula": "C8H2Cl5N", "space_group": "P2_1/m", "property": "relaxed structure and formation energy", "method": {"name": "r²SCAN+rVV10", "program": "dft", "known_error": "On molecular and organic crystals with hydrogen in our tests, none with a Hubbard U, it put 14 formation energies 0.1 eV per atom below their measured enthalpies, and made volumes 5% too small, on average. Its competing phases and elements may have used any of our builds. Put on one zero, their energies agreed within 0.13 meV per atom in nine of ten, but about one magnetic run in fifty ended in another state."}, "notes": ["The hull is built from a list of measured and predicted phases of these elements, in the same method. Most of those were relaxed by a learned potential and then loosely by DFT, which in a few left the potential's cell as it was.", "The cohesive energy is relative to free atoms, and not to free molecules.", "An organic compound can lie far above the hull and still keep, since its bonds change only over high barriers.", "The groups are judged by their atoms' distances, and leave out bonds to metals.", "A label such as C1 counts that element's sites, in the structure's order.", "The formation energy is relative to graphite, H₂ molecules, N₂ molecules and Cl₂ molecules.", "Our list of phases has no other structure of this formula, so none was compared.", "In a crystal of molecules, the gap in r²SCAN+rVV10 was typically 35 to 45% narrower than by G₀W₀ in our tests."], "structure": {"cell": {"a": 7.804, "b": 6.886, "c": 9.377, "beta": 98.2}, "sites": [["C", "2e", 0.0323, 0.25, 0.006], ["C", "2e", 0.0757, 0.25, 0.155], ["C", "2e", 0.6631, 0.25, 0.295], ["C", "2e", 0.7235, 0.25, 0.0246], ["C", "2e", 0.7683, 0.25, 0.1721], ["C", "2e", 0.8583, 0.25, 0.9412], ["C", "2e", 0.9358, 0.25, 0.3901], ["C", "2e", 0.9405, 0.25, 0.2353], ["H", "2e", 0.2097, 0.25, 0.2046], ["H", "2e", 0.5901, 0.25, 0.9731], ["N", "2e", 0.784, 0.25, 0.4277], ["Cl", "2e", 0.121, 0.25, 0.51], ["Cl", "2e", 0.1963, 0.25, 0.9013], ["Cl", "2e", 0.8109, 0.25, 0.7565], ["Cl", "4f", 0.4724, 0.539, 0.7088]], "relaxed_in": "r²SCAN+rVV10", "before_relaxation": {"source": "a measured one from the Crystallography Open Database", "space_group": "P2_1/m", "cell": {"a": 7.892, "b": 7.108, "c": 9.499, "beta": 97.51}, "sites": [["C", "2e", 0.0286, 0.25, 0.0079], ["C", "2e", 0.071, 0.25, 0.1524], ["C", "2e", 0.6644, 0.25, 0.2958], ["C", "2e", 0.7248, 0.25, 0.0305], ["C", "2e", 0.7689, 0.25, 0.1737], ["C", "2e", 0.8568, 0.25, 0.9445], ["C", "2e", 0.9331, 0.25, 0.3875], ["C", "2e", 0.9383, 0.25, 0.234], ["H", "2e", 0.1845, 0.25, 0.1939], ["H", "2e", 0.6107, 0.25, 0.9906], ["N", "2e", 0.785, 0.25, 0.4272], ["Cl", "2e", 0.1165, 0.25, 0.5046], ["Cl", "2e", 0.1901, 0.25, 0.9012], ["Cl", "2e", 0.8084, 0.25, 0.7629], ["Cl", "4f", 0.468, 0.5467, 0.7063]]}}, "values": {"formation_energy_eV_per_atom": -0.053, "energy_above_hull_meV_per_atom": 194, "cohesive_energy_eV_per_atom": 4.91, "band_gap_eV": 2.7, "gap_is_direct": false, "least_direct_gap_eV": 2.76, "density_g_per_cm3": 1.93, "volume_Å3_per_atom": 15.59, "magnetic_order": "none", "covalent_groups_of_non_metals_per_formula_unit": {"C8H2Cl5N": 1}, "dimensions_of_bonding": 0, "is_polar": false, "nearest_neighbours_Å": {"C–H": 1.08, "C–N": 1.28, "C–C": 1.38, "C–Cl": 1.7}, "neighbours": {"C1 and C6": "2 C at 1.39 to 1.41 Å (121° apart) and 1 Cl at 1.72 Å", "C2 and C4": "1 H at 1.08 Å and 2 C at 1.38 to 1.40 Å (C–C–C 117°)", "C3": "1 N at 1.45 Å, 1 C at 1.51 Å (N–C–C 107°) and 2 Cl at 1.79 Å", "C5 and C8": "3 C at 1.38 to 1.51 Å", "C7": "1 N at 1.28 Å, 1 C at 1.46 Å (N–C–C 115°) and 1 Cl at 1.70 Å", "H1 and H2": "1 C at 1.08 Å", "N": "2 C at 1.28 and 1.45 Å (106° apart)", "Cl1, Cl2, Cl3 and Cl4": "1 C at 1.70 to 1.79 Å"}, "lowest_mixture_of_other_formulas": [{"formula": "C", "share_of_atoms": 0.406}, {"formula": "C2Cl6", "space_group": "Pnma", "share_of_atoms": 0.375, "formation_energy_eV_per_atom": -0.301, "structure_is_from": "the Materials Project"}, {"formula": "NH4Cl", "space_group": "P-43m", "share_of_atoms": 0.188, "formation_energy_eV_per_atom": -0.706, "structure_is_from": "the Materials Project"}, {"formula": "N2", "space_group": "P4_2/mnm", "share_of_atoms": 0.031, "formation_energy_eV_per_atom": -0.047, "structure_is_from": "the Materials Project"}], "energy_above_that_mixture_meV_per_atom": 194}, "measured": ["Measured at 299 K: a = 7.892 Å, b = 7.108 Å, c = 9.499 Å and β = 97.51° (Ayhan et al., CrystEngComm, 2014; COD 7217038). The relaxed volume is 5.6% smaller. In the measured cell, the relaxed fractional coordinates put every atom but H within 0.07 Å of its measured place, and every H within 0.22 Å. A measured place of H is often rough, above all where it was found with X-rays, which hardly see H and put it too near the atom that it is bonded to.", "Measured: volume 16.51 Å³/atom (299 K, diffraction)."], "notes_on_the_results": {"notes": ["DFT reaches this structure both by itself and after a learned potential has taken the relaxation's first steps. No distortion of lower symmetry was looked for, except any that an order of spins or orbitals brings, so the crystal may be unstable against one.", "Its volume ends 6% smaller than in the measured structure from which it began. The calculation leaves out thermal and zero-point expansion.", "The strongest bonds, judged by their lengths, form separate C₈H₂NCl₅ groups, and the shortest contact between those is H–Cl at 2.89 Å. Between atoms other than H it is N–Cl at 3.06 Å.", "No moments survive from a start with parallel spins.", "The band gap is indirect, from Γ to the zone-boundary point k = (0.5, 0, 0). The least direct gap lies at the zone-boundary point k = (0.5, 0, 0). Here k is in the reciprocal axes of the conventional cell."]}, "run_times": {"relaxation_and_ground_state": ["The learned potential PET-MAD, first guess at the structure, which DFT may not use (32 atoms): 19 s on 4 vCPUs (Intel Xeon).", "r²SCAN+rVV10 single point, 2 runs (32 atoms, spin-polarised): 9 s (18 k-points) and 10 s (24 k-points) on 16 vCPUs (AMD EPYC).", "r²SCAN+rVV10 relaxation, 4 runs (32 atoms): from 9 s (24 k-points, 2 steps) to 16 s (18 k-points, 10 steps) on 16 vCPUs, summing to 52 s.", "r²SCAN+rVV10 single point with band energies, 2 runs (32 atoms, 24 k-points): 11 s (bands at 22 k-points) and 16 s (bands at 70 k-points) on 16 vCPUs.", "Together these used 27 vCPU-minutes."]}}